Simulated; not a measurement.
{"formula": "NbSeSBr2", "space_group": "P-1", "property": "band gap", "method": {"name": "HSE06, without phonons or spin–orbit coupling, but for the values that name the coupling", "program": "dft", "known_error": "We have no test on such crystals, and in our tests on other compounds of early transition metals HSE06 was usually wider than the measured gap, mostly an edge of absorption, by 0.4 to 1.0 eV."}, "notes": ["HSE06's band edges were sought on its k-mesh, at points where the ground state's bands lie at or near their edges, and where its own levels pointed to a narrower gap. So a place that symmetry doesn't fix is usually taken from those bands, and is only rough.", "Coordinates of k are in the reciprocal axes of the conventional cell."], "values": {"band_gap_eV": 2.28, "gap_type": "indirect", "valence_top_at": "near k = (−0.42, 0.38, 0.5)", "conduction_bottom_at": "zone-boundary point k = (0.5, −0.5, 0)", "least_direct_gap_eV": 2.34, "least_direct_gap_at": "zone-boundary point k = (−0.5, 0.5, 0.5)", "band_gap_with_spin_orbit_eV": 2.27}, "structure": {"cell": {"a": 6.636, "b": 6.645, "c": 7.441, "alpha": 90.67, "beta": 112.4, "gamma": 120.12}, "sites": [["Nb", "2i", 0.1263, 0.3762, 0.0005], ["Se", "2i", 0.1612, 0.5709, 0.329], ["S", "2i", 0.2087, 0.7425, 0.8785], ["Br", "2i", 0.2417, 0.0882, 0.23], ["Br", "2i", 0.346, 0.3184, 0.7701]], "relaxed_in": "r²SCAN+rVV10", "starting_structure": "a calculated one, made by putting other elements into a structure from the Materials Project or the Crystallography Open Database and relaxing it with the learned potential PET-OMat"}, "ground_state": {"method": "r²SCAN+rVV10", "program": "dft", "energy_above_hull_meV_per_atom": 2, "band_gap_eV": 1.57, "magnetic_order": "none"}, "notes_on_the_results": {"notes": ["The gap with spin–orbit coupling is HSE06's, less the 0.01 eV that the coupling takes from the gap in r²SCAN on this structure."]}, "run_times": {"this_property": ["HSE06 single point with band energies (10 atoms, 48 k-points, bands at 5 k-points): 24 s on 16 vCPUs (AMD EPYC).", "r²SCAN single point (10 atoms, 48 k-points): 7 s on 4 vCPUs (AMD EPYC).", "r²SCAN single point (10 atoms, 180 k-points): 7 s on 16 vCPUs (AMD EPYC).", "r²SCAN single point with band energies (10 atoms, 48 k-points, bands at 190 k-points): 12 s on 16 vCPUs (Intel Xeon).", "r²SCAN single point with band energies (10 atoms, 48 k-points, bands at 53 k-points): 11 s on 4 vCPUs (AMD EPYC).", "r²SCAN+SOC single point with band energies (10 atoms, 48 k-points, with a search for the band edges over many further k-points): 14 s on 16 vCPUs (Intel Xeon).", "Together these used 16 vCPU-minutes.", "Of these, the runs added for a study of the band edges with spin–orbit coupling (methods run: r²SCAN, r²SCAN+SOC) used 10 vCPU-minutes.", "A calculation may also rest on runs that weren't added for it."]}}